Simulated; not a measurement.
{"formula": "YSF", "space_group": "P4/nmm", "property": "point defect", "of": {"defect": "Mg on Y's site"}, "method": {"name": "r²SCAN supercell at one k-point, searched from several starting structures in PBEsol, corrected for its size, and set against HSE06's band edges", "program": "VASP 6.6.1, with our DFT code for the band edges and the permittivity, and pydefect 0.10.1 for the correction", "known_error": "Twenty-four acceptors' levels were 0.26 eV from measured ones on average, and mostly too deep, and localised holes were up to 0.8 eV too deep; formation energies were 0.5 eV off for Schottky and Frenkel pairs, nearly all in halides, and a like calculation of neutral oxygen vacancies was 0.8 eV off."}, "notes": ["Charges from +1 to −1 were calculated, in a supercell of 48 atoms whose images lie 10.2 Å apart. There, at one mean-value k-point, away from Γ, VASP relaxed eight defect structures with PBEsol, and then, with r²SCAN, the best at each charge that the defect held. A relaxation stops, often at its first step in the second functional, once it is predicted to gain under 4 meV more in the first or 8 meV in the second, and that gain is counted. One that runs out of steps may have up to 50 meV left. The size correction (after Kumagai and Oba) uses a static permittivity of 14.4 to 16.1 by axis.", "F₂ is taken as no richer than at 1000 K and 1 bar, and all else is at 0 K.", "Only the nearest neighbours are listed, so longer bonds may be left out.", "The remaining notes are on the crystal's structure and ground state.", "The gap in r²SCAN is typically 20 to 30% too narrow, by our tests."], "caution": "Some of these results are doubtful; see the notes after them.", "structure": {"origin_choice": 2, "cell": {"a": 3.777, "c": 6.822}, "sites": [["Y", "2c", 0.25, 0.25, 0.227], ["S", "2c", 0.25, 0.25, 0.6457], ["F", "2a", 0.75, 0.25, 0]], "relaxed_in": "r²SCAN", "starting_structure": "a calculated one from the Materials Project"}, "values": {"host_band_gap_eV": 2.28, "stable_charges": [0, -1], "further_charges_may_be_stable": true, "transition_levels": [{"charges": "0/-1", "above_valence_band_eV": 0.53, "below_conduction_band_eV": 1.76, "kind": "hole localised at the defect"}], "formation_energy_with_fermi_level_at_valence_band_top_eV": {"0": 1.98, "-1": 2.51}, "formation_energy_with_fermi_level_in_mid_gap_eV": 1.37, "growth_for_these_energies": {"favours_the_defect": "most", "chemical_potentials_from_elements_at_0_K_eV": {"Mg": -3.45, "Y": -6.02}, "in_equilibrium_with": ["elemental S", "solid Y₂S₃ (structure by analogy)", "solid MgF₂ from the Materials Project"]}, "unpaired_electrons": {"0": 1, "-1": 0}, "capture_of_a_carrier": {"charge_before": 0, "captures": "electron", "zero_phonon_line_eV": 1.76, "relaxation_energy_eV": 0.7, "mean_phonon_energy_meV": 27, "huang_rhys_factor": 26.0, "classical_barrier_to_nonradiative_capture_eV": 0.4, "emission_peak_if_radiative_eV": 1.06, "emission_width_at_300_K_eV": 0.47}}, "ground_state": {"method": "r²SCAN", "program": "our DFT code", "energy_above_hull_meV_per_atom": 0, "magnetic_order": "none"}, "notes_on_the_results": {"notes": ["Aligned by the mean electrostatic potential, HSE06's valence-band top lies 0.38 eV below r²SCAN's, and its conduction-band bottom 0.12 eV above r²SCAN's, whose gap is 1.78 eV with the supercell's settings. Unless it is said below, a deep level stays put while those edges move, so its depth changes by that edge's shift.", "At the level (0/−1) the hole is localised on a single S (one with 1 Mg and 4 Y neighbours). Its energy is taken from the orbital that it empties, in the distorted cell with that orbital filled, since r²SCAN would spread it out, and moves with the valence-band top from r²SCAN to HSE06. It isn't known whether the defect can turn positive, since no starting structure put a second hole into the first one's distortion.", "At a charge of −1, it has 5 S at 2.44 to 2.64 Å and 4 F at 2.94 Å, where Y had 4 F at 2.44 Å and 5 S at 2.81 to 2.86 Å, and lies 0.5 Å off the site. At a charge of 0 the defect has the localised hole. 55% of its orbital is on one S, with 14% in all on two more S nearby. The first S's bond to Mg, of 2.44 Å, lengthens by 1.00 Å, and its 4 bonds to Y, of 2.79 Å, lengthen by 0.03 Å.", "At a charge of 0 the defect can capture an electron from the conduction-band bottom, which frees 1.76 eV. The atoms then move, by 5.4 amu^½ Å in mass-weighted distance, and give 0.70 eV to phonons, so the emission peaks at 1.06 eV. Of that relaxation, 0.24 eV is the correction for the cell's size, mostly for the ions' polarisation beyond it. The motion and its forces are only those within the cell. By the forces that set off that motion, the phonons' mean energy is 27 meV, and so the Huang–Rhys factor is 26. That makes the band 0.32 eV wide at half its height in the cold, and 0.47 eV at 300 K. The two states' parabolas cross 0.40 eV up, which is the classical barrier to capture without light. Any error in HSE06's gap passes into these energies. Stiff modes rule the phonons' mean energy, so the Huang–Rhys factor is a lower bound. In our tests in GaN, this method's emission peaks were 0.15 to 0.9 eV too low.", "The remaining notes are on the crystal's structure and ground state.", "Only estimates put some other structures of this formula higher, so one may still be lower. They rest partly on a stored DFT result in our DFT code's r²SCAN, and partly on a structure that a learned potential relaxed, and DFT didn't."]}, "run_times": {"this_property": ["Our DFT code, r²SCAN single point (6 atoms, 100 k-points): 4 s on 4 vCPUs (AMD EPYC).", "Our DFT code, HSE06 single point (6 atoms, 108 k-points): 10 s on 16 vCPUs (AMD EPYC).", "Our DFT code, r²SCAN single point with band energies (6 atoms, 216 k-points, bands at 4 k-points): 6 s on 4 vCPUs (AMD EPYC).", "Our DFT code, r²SCAN DFPT Γ-point phonons, permittivity and Born charges with their ground state (6 atoms, 150 k-points, further k-points of its own for the field's response): 30 s on 4 vCPUs (AMD EPYC).", "pydefect, finite-size charge corrections, 14 runs: 2 to 4 s each on 4 vCPUs, summing to 35 s.", "Its runs, timed or not, include those on the perfect crystal, and any on an element, but not those behind its hull of competing phases."]}}